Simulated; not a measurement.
{"material": "amorphous SiO₂/largely crystalline HfO₂ with an oxide layer of 50% Mg and 50% U", "family": "dipole layers between amorphous silica and largely crystalline hafnia", "design": {"dopant": "U", "codopant": "Mg", "share": 50}, "added_cations_1e14_per_cm2": {"Mg": 3.63, "U": 3.63}, "method": "Learned potentials made this structure. NEP89 quenched the two films, and PET-MAD relaxed them, and then, with every mass set to 25 u, melted the middle of the stack at 5000 K, held it at 3200 K for 4.5 ps, cooled it to 1400 K in 9 ps and then to 100 K, and relaxed it. r²SCAN at 500 eV (PAW, Γ point, dipole correction) then relaxed it for up to 12 steps, towards 0.12 eV/Å. Atoms tagged 0 stayed where the potentials put them, and those tagged 2 moved as one body. The undoped stacks' and crystalline oxides' values were calculated beforehand in the DFT code, with the same PAW files. A threshold shift is the vacuum step of a blank, which is the same stack with a layer of HfO₂, less this stack's.", "check_against_measurements": "This method missed its check: for six elements, differences between mean shifts were 0.32 V off, where 0.25 was allowed and predicting no change gives 0.44. That supports a large change's direction, and not its size. The other quantities are unchecked. No measured shift was compared for U.", "limits": "There is no silicon channel, gate metal or fixed charge, and the layer was put at the interface by hand. The potentials have no explicit long-range electrostatics. PET-MAD's energies favour large dipoles more than r²SCAN's do, so it probably exaggerates differences between layers. The slab's free faces can set its gap. The melt's height is fixed by an assumed volume for each oxide, which the added thickness mostly repeats.", "note": "This is one small glass. Its step scatters from glass to glass by 0.6 to 1.2 V, depending on the layer, so only the mean of many is a prediction. A state's shares are as the DFT code divides it among the atoms, and another division would give other shares.", "zero_of_the_shifts": "The blank only adds HfO₂ to HfO₂, which should shift nothing, yet its vacuum step lies 0.26 ± 0.05 V from that of the stack with no layer, for an unknown cause. So the zero of these shifts is unsure by about that much, and those from the blank were mostly more negative than the measured ones.", "threshold_shift_of_all_cells_V": {"mean": -0.366, "standard_error": 0.068, "cells": 126, "mean_from_the_stack_with_no_layer": -0.092}, "r2SCAN": {"vacuum_step_hafnia_less_silica_eV": -1.237, "slab_gap_eV": 0.919, "highest_filled_state_shares": {"O": 0.88, "Si": 0.0, "Hf": 0.02, "Mg": 0.01, "U": 0.09}, "lowest_empty_state_shares": {"O": 0.07, "Si": 0.0, "Hf": 0.0, "Mg": 0.0, "U": 0.93}, "threshold_shift_V": -0.707, "largest_force_left_eV_per_angstrom": 0.717, "dopants": {"Mg": {"effective_coordination_number": 4.29, "oxygen_bond_angstrom": 2.005, "share_of_its_oxygens_on_Si": 0.25, "share_of_its_oxygens_on_Hf": 0.56}, "U": {"effective_coordination_number": 4.82, "oxygen_bond_angstrom": 2.032, "share_of_its_oxygens_on_Si": 0.52, "share_of_its_oxygens_on_Hf": 0.19}}, "Si_O_Si_bridges": 41, "oxygens_on_one_Si": 15, "O_O_bonds": 0}, "structure_from_the_learned_potentials": {"cell_angstrom": [10.5, 10.5, 29.0], "elements": "O O O O O Si Si O Si Si Si Si O O O O O O Si O O O Si O Si Si O Si Si O O O O O O Si O O O O Si O O O O Si Si Si O O O Si Si Si O O O O O O O Si O O O Si O O Si Si O O Hf Hf O Hf Hf O Hf O O O O O Hf O O O O Hf O O Hf Hf Hf Hf Hf O Hf O O Hf Hf O O O O O O O O Hf O O Hf O Hf O O O O O Hf O O Hf O O O O O Hf O O O O Hf O Hf O O O Hf O O O O Mg O O O U U O O Mg O O O O Mg O O O O U U Mg", "tags": "111000101010110100111100010011000101110011101011010100111101110001110000212121122211121111122121111122212111222222222221211111122122211121121222111111111111111111111111", "positions_angstrom": [[7.356, 0.549, 9.958], [1.297, 7.732, 9.693], [8.611, 6.991, 11.49], [3.056, 2.138, 5.154], [9.836, 2.84, 7.446], [6.588, 8.017, 8.403], [9.418, 5.757, 12.122], [6.633, 6.939, 7.199], [2.775, 8.233, 9.216], [5.746, 5.693, 6.711], [4.956, 2.713, 11.288], [9.728, 3.36, 5.892], [9.733, 5.956, 13.693], [1.07, 9.581, 15.244], [7.892, 8.933, 8.249], [1.21, 0.801, 11.887], [4.562, 0.267, 6.321], [6.863, 2.815, 7.386], [7.156, 7.555, 11.241], [6.228, 1.826, 11.78], [5.002, 4.213, 11.933], [6.484, 7.141, 9.779], [1.737, 2.535, 5.987], [1.404, 1.349, 7.064], [3.181, 6.99, 6.567], [1.079, 6.096, 9.85], [0.522, 5.616, 8.396], [4.098, 9.515, 7.188], [2.591, 10.139, 15.026], [3.75, 8.067, 10.503], [2.936, 9.624, 8.339], [5.341, 8.984, 8.077], [10.031, 4.957, 6.017], [9.742, 10.142, 10.317], [1.696, 6.51, 6.165], [0.032, 0.99, 10.805], [3.045, 0.237, 16.442], [1.004, 8.899, 17.866], [3.284, 7.019, 8.201], [5.412, 4.876, 8.072], [2.317, 1.7, 12.668], [0.702, 1.665, 9.488], [5.986, 6.988, 12.217], [1.871, 3.975, 6.756], [1.798, 2.655, 15.963], [6.883, 3.196, 5.792], [10.22, 5.784, 15.241], [2.082, 3.72, 14.776], [3.531, 8.483, 6.065], [5.709, 1.922, 16.446], [0.426, 2.668, 5.032], [0.245, 8.785, 16.384], [5.512, 3.273, 8.187], [0.095, 1.511, 8.019], [0.185, 5.655, 11.115], [5.63, 10.048, 12.663], [2.546, 5.431, 10.207], [8.408, 4.503, 12.006], [6.562, 4.777, 5.662], [8.02, 0.571, 12.791], [7.34, 9.106, 11.24], [8.537, 10.214, 9.149], [9.449, 0.382, 7.921], [4.343, 6.039, 5.986], [8.344, 2.953, 5.184], [6.878, 0.15, 11.633], [5.246, 2.891, 9.707], [3.557, 2.0, 11.646], [0.892, 5.282, 6.857], [4.426, 1.811, 5.945], [4.299, 2.592, 7.368], [5.72, 2.302, 5.096], [7.41, 1.784, 23.538], [0.371, 2.634, 19.872], [2.158, 0.641, 23.958], [0.489, 7.953, 19.774], [3.91, 1.791, 23.538], [5.7, 9.284, 20.377], [8.916, 0.199, 18.448], [2.155, 5.894, 23.966], [0.407, 3.044, 21.959], [9.158, 8.334, 23.907], [7.424, 6.488, 18.204], [8.75, 1.921, 16.681], [3.929, 2.702, 19.88], [5.662, 0.64, 23.961], [3.819, 3.978, 18.213], [5.883, 9.611, 16.005], [0.406, 3.853, 18.278], [7.242, 2.6, 19.952], [9.27, 9.449, 20.034], [0.405, 5.569, 22.151], [3.905, 7.044, 23.536], [2.303, 0.115, 18.493], [9.158, 9.702, 22.429], [5.622, 5.387, 18.5], [7.344, 8.008, 19.798], [5.641, 4.206, 20.191], [9.183, 5.376, 18.623], [9.32, 9.504, 16.7], [9.155, 5.892, 23.968], [0.407, 1.787, 23.539], [5.659, 9.705, 22.433], [2.142, 1.607, 19.998], [5.657, 5.896, 23.965], [3.902, 6.496, 18.301], [3.468, 6.34, 12.807], [2.157, 4.16, 20.319], [7.41, 0.319, 22.14], [5.657, 3.082, 23.913], [9.158, 3.079, 23.921], [2.157, 9.708, 22.429], [2.154, 8.335, 23.902], [0.407, 8.295, 21.949], [7.408, 7.041, 23.538], [0.407, 0.322, 22.143], [9.157, 4.451, 22.446], [7.417, 3.042, 21.96], [5.654, 8.337, 23.908], [7.256, 9.232, 18.192], [3.908, 8.296, 21.949], [0.384, 1.071, 18.201], [2.218, 5.363, 18.726], [6.017, 4.685, 16.453], [9.096, 1.645, 19.976], [5.518, 0.105, 17.666], [10.418, 7.289, 15.848], [7.412, 8.291, 21.951], [3.906, 5.568, 22.152], [2.085, 9.421, 20.213], [3.911, 0.322, 22.145], [5.658, 4.456, 22.443], [2.159, 3.082, 23.913], [3.661, 3.933, 14.983], [9.228, 4.215, 20.306], [7.133, 1.156, 18.465], [0.406, 7.043, 23.535], [7.508, 3.897, 18.356], [4.025, 8.022, 19.85], [9.156, 0.636, 23.959], [9.172, 6.933, 19.999], [7.409, 5.568, 22.152], [2.155, 4.455, 22.442], [3.909, 3.044, 21.956], [5.272, 6.812, 14.955], [5.56, 1.691, 20.368], [0.469, 6.373, 18.369], [5.214, 4.881, 14.466], [9.543, 2.144, 11.347], [9.34, 2.829, 14.33], [3.949, 1.395, 18.305], [4.252, 6.11, 11.173], [8.198, 2.614, 12.833], [2.769, 0.801, 13.914], [3.497, 8.913, 14.458], [0.117, 2.543, 16.76], [4.008, 9.335, 18.372], [1.16, 5.032, 15.129], [5.694, 6.816, 20.003], [1.759, 3.11, 13.276], [7.6, 8.613, 16.305], [9.205, 4.986, 16.292], [2.205, 6.868, 20.127], [7.399, 8.265, 14.34], [6.736, 3.464, 14.234], [5.498, 8.516, 14.092], [7.339, 3.226, 16.284], [3.759, 2.559, 16.57]]}, "structure_after_r2SCAN": {"cell_angstrom": [10.5, 10.5, 29.0], "elements": "O O O O O Si Si O Si Si Si Si O O O O O O Si O O O Si O Si Si O Si Si O O O O O O Si O O O O Si O O O O Si Si Si O O O Si Si Si O O O O O O O Si O O O Si O O Si Si O O Hf Hf O Hf Hf O Hf O O O O O Hf O O O O Hf O O Hf Hf Hf Hf Hf O Hf O O Hf Hf O O O O O O O O Hf O O Hf O Hf O O O O O Hf O O Hf O O O O O Hf O O O O Hf O Hf O O O Hf O O O O Mg O O O U U O O Mg O O O O Mg O O O O U U Mg", "tags": "111000101010110100111100010011000101110011101011010100111101110001110000212121122211121111122121111122212111222222222221211111122122211121121222111111111111111111111111", "positions_angstrom": [[7.363, 0.588, 9.926], [1.296, 7.749, 9.678], [8.631, 7.05, 11.612], [3.056, 2.138, 5.154], [9.836, 2.84, 7.446], [6.588, 8.017, 8.403], [9.43, 5.741, 12.085], [6.633, 6.939, 7.199], [2.774, 8.236, 9.206], [5.746, 5.693, 6.711], [4.932, 2.672, 11.24], [9.728, 3.36, 5.892], [9.828, 5.733, 13.647], [1.284, 9.191, 14.994], [7.892, 8.933, 8.249], [1.225, 0.708, 11.867], [4.562, 0.267, 6.321], [6.863, 2.815, 7.386], [7.18, 7.557, 11.243], [6.196, 1.8, 11.759], [4.939, 4.196, 11.826], [6.519, 7.106, 9.776], [1.737, 2.535, 5.987], [1.404, 1.349, 7.064], [3.181, 6.99, 6.567], [1.097, 6.113, 9.83], [0.522, 5.616, 8.396], [4.098, 9.515, 7.188], [2.718, 9.937, 14.894], [3.758, 8.046, 10.493], [2.936, 9.624, 8.339], [5.341, 8.984, 8.077], [10.031, 4.957, 6.017], [9.732, 10.141, 10.31], [1.696, 6.51, 6.165], [0.064, 0.961, 10.787], [3.021, 0.073, 16.324], [1.235, 8.608, 17.715], [3.284, 7.019, 8.201], [5.412, 4.876, 8.072], [2.383, 1.564, 12.607], [0.738, 1.628, 9.474], [5.996, 7.014, 12.221], [1.871, 3.975, 6.756], [2.136, 2.559, 15.883], [6.883, 3.196, 5.792], [10.442, 5.576, 15.152], [2.364, 3.625, 14.698], [3.531, 8.483, 6.065], [6.203, 1.867, 16.283], [0.426, 2.668, 5.032], [0.482, 8.549, 16.233], [5.512, 3.273, 8.187], [0.095, 1.511, 8.019], [0.186, 5.689, 11.075], [5.714, 10.006, 12.632], [2.566, 5.454, 10.201], [8.385, 4.544, 11.815], [6.562, 4.777, 5.662], [8.079, 0.59, 12.664], [7.341, 9.102, 11.1], [8.532, 10.217, 9.139], [9.449, 0.382, 7.921], [4.343, 6.039, 5.986], [8.344, 2.953, 5.184], [6.888, 0.129, 11.587], [5.271, 2.851, 9.682], [3.566, 1.888, 11.534], [0.892, 5.282, 6.857], [4.426, 1.811, 5.945], [4.299, 2.592, 7.368], [5.72, 2.302, 5.096], [7.81, 1.402, 23.392], [0.792, 2.262, 19.761], [2.557, 0.258, 23.812], [0.871, 7.582, 19.646], [4.309, 1.408, 23.392], [6.074, 8.973, 20.035], [9.377, -0.18, 18.399], [2.554, 5.512, 23.82], [0.807, 2.661, 21.813], [9.557, 7.951, 23.761], [7.829, 6.072, 18.196], [9.136, 1.696, 16.604], [4.34, 2.308, 19.729], [6.062, 0.258, 23.815], [4.198, 3.569, 18.071], [6.18, 9.456, 16.199], [0.782, 3.508, 18.177], [7.685, 2.232, 19.802], [9.701, 9.059, 19.98], [0.805, 5.187, 22.005], [4.305, 6.662, 23.39], [2.662, -0.247, 18.353], [9.558, 9.319, 22.283], [6.019, 5.006, 18.397], [7.788, 7.55, 19.686], [6.024, 3.792, 20.075], [9.6, 5.0, 18.524], [9.673, 9.447, 16.488], [9.555, 5.51, 23.823], [0.806, 1.404, 23.393], [6.058, 9.323, 22.287], [2.576, 1.22, 19.854], [6.057, 5.514, 23.819], [4.266, 6.086, 18.174], [3.46, 6.316, 12.702], [2.548, 3.767, 20.174], [7.81, -0.064, 21.995], [6.056, 2.7, 23.767], [9.558, 2.696, 23.775], [2.556, 9.325, 22.283], [2.554, 7.953, 23.756], [0.806, 7.913, 21.803], [7.808, 6.659, 23.392], [0.806, -0.06, 21.997], [9.557, 4.069, 22.3], [7.816, 2.659, 21.814], [6.053, 7.954, 23.762], [7.837, 8.779, 18.118], [4.308, 7.914, 21.804], [0.774, 0.756, 18.129], [2.58, 4.962, 18.578], [6.415, 4.554, 16.366], [9.52, 1.266, 19.914], [5.945, -0.406, 18.108], [10.478, 7.076, 15.793], [7.812, 7.908, 21.805], [4.306, 5.186, 22.007], [2.453, 9.022, 20.078], [4.31, -0.06, 21.999], [6.057, 4.074, 22.297], [2.559, 2.699, 23.767], [3.945, 3.834, 14.832], [9.606, 3.813, 20.174], [7.63, 0.771, 18.35], [0.805, 6.661, 23.389], [7.874, 3.547, 18.233], [4.326, 7.576, 19.689], [9.556, 0.253, 23.813], [9.604, 6.524, 19.918], [7.809, 5.186, 22.006], [2.554, 4.072, 22.296], [4.309, 2.662, 21.81], [5.558, 6.774, 14.929], [5.97, 1.243, 20.111], [0.862, 6.031, 18.208], [5.505, 4.866, 14.6], [9.658, 2.198, 11.315], [9.31, 2.722, 14.232], [4.394, 0.958, 18.126], [4.302, 6.113, 11.117], [8.182, 2.643, 12.653], [2.877, 0.599, 13.785], [3.742, 8.77, 14.437], [0.519, 2.161, 16.706], [4.244, 8.884, 18.204], [1.43, 4.947, 15.004], [6.054, 6.464, 19.891], [1.912, 2.982, 13.248], [7.965, 8.575, 16.184], [9.525, 4.701, 16.212], [2.569, 6.452, 19.996], [7.636, 8.346, 14.244], [6.876, 3.457, 14.018], [5.738, 8.545, 14.188], [7.774, 3.02, 16.104], [4.127, 2.234, 16.428]]}, "run_times": ["melt and quench of 2 cells with the learned potential PET-MAD, 64 runs (168 atoms): 2,465 to 4,937 s each on 4 vCPUs (AMD EPYC, Intel Xeon).", "r²SCAN relaxation, 128 runs (168 atoms): 427 to 2,432 s each on 16 vCPUs (AMD EPYC, Intel Xeon).", "HSE06 single point, 4 runs (168 atoms): 837 to 1,033 s each on 16 vCPUs (AMD EPYC)."]}